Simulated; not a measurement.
{"formula": "Tl2AgRhF6", "space_group": "Fm-3m", "property": "Bader charges", "method": {"name": "r²SCAN, with Bader's analysis of the density", "program": "our DFT code", "known_error": "In our tests on over 100 crystals, our DFT code's and VASP's mean charges of an element differed by 0.01 e in the median, and by about 0.3 e at most, in perchlorates, where our DFT code's match a calculation with all the electrons."}, "notes": ["A Bader charge is not an oxidation state: in a salt it's usually smaller, and in an alloy it also counts how the atoms share the space.", "Our own script averages the atoms' charges, and gives any maximum of the density on a bond between two like atoms of a non-metal or metalloid to those atoms.", "The values leave out spin–orbit coupling.", "The remaining notes are on the crystal's structure and ground state.", "r²SCAN puts Cu's and Ag's filled d levels too high, so such a compound's gap is typically 1 to 2 eV too narrow, and can close.", "With spin–orbit coupling a gap in r²SCAN is usually too narrow, so it needn't be nearer the real one than the gap without."], "structure": {"cell": {"a": 8.672}, "sites": [["Tl", "8c", 0.25, 0.25, 0.25], ["Ag", "4a", 0, 0, 0], ["Rh", "4b", 0.5, 0.5, 0.5], ["F", "24e", 0.2704, 0, 0]], "relaxed_in": "r²SCAN", "starting_structure": "a calculated one from the Alexandria database"}, "values": {"mean_charges_e": {"Tl": 0.9, "Ag": 0.87, "Rh": 1.61, "F": -0.71}, "mean_basin_volumes_Å3": {"Tl": 27.6, "Ag": 16.9, "Rh": 11.7, "F": 13.2}}, "ground_state": {"method": "r²SCAN", "program": "our DFT code", "energy_above_hull_meV_per_atom": 0, "magnetic_order": "none"}, "run_times": {"this_property": ["Our DFT code, r²SCAN single point with Bader charges (10 atoms, 6×6×6 k-mesh): 8 s on 4 vCPUs (Intel Xeon)."]}}